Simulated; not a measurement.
{"formula": "CsUWO6", "space_group": "Imma", "property": "magnetic ordering temperature, exchange couplings and magnons", "method": {"name": "r²SCAN+U (U = 1 eV on uranium and 3 eV on W) fit to collinear orders' energies, with a classical Monte Carlo", "program": "The DFT code and UppASD 6.0.2", "known_error": "Our tests had too few crystals with such spins to give its error."}, "notes": ["The couplings are from the energies of collinear orders, with the relaxed crystal held. 14 runs were made, in cells of up to 36 atoms. The k-meshes have 18 to 27 points.", "The Curie–Weiss temperature is much rougher than an ordering temperature, and can have the wrong sign where couplings compete.", "With the same couplings, quantum spins S would have mean-field and Curie–Weiss temperatures (S + 1)/S times as large as these classical ones.", "With a U the couplings and magnons may still be too strong. Classical spins order too low, which can hide that in the temperature.", "The remaining notes are on the crystal's structure and ground state.", "The ground state's moments on uranium are the spins alone, without the orbital moments that spin–orbit coupling brings. The real moments on uranium, and their order, may be quite different, or they may vanish.", "In our tests on UO₂, CeO₂ and CeF₃, the gap in r²SCAN+U was about 1 to 3 eV too narrow (against the measured gaps in Chen and Kaltsoyannis, J. Phys. Chem. C 126, 11426, 2022; Lukens et al., Chemical Science, 2023; and Itoh et al., Journal of Luminescence, 2009).", "With spin–orbit coupling a gap in r²SCAN+U is usually too narrow, so it needn't be nearer the real one than the gap without.", "r²SCAN+U can choose the wrong magnetic order, or give one to a crystal that really has none."], "caution": "The crystal's structure or ground state is in some doubt; see the notes after the results.", "structure": {"cell": {"a": 7.43, "b": 7.823, "c": 10.841}, "sites": [["Cs", "4e", 0, 0.25, 0.6166], ["U", "4a", 0, 0, 0], ["W", "4c", 0.25, 0.25, 0.25], ["O", "4e", 0, 0.25, 0.295], ["O", "4e", 0, 0.25, 0.9242], ["O", "16j", 0.2052, 0.0768, 0.13]], "relaxed_in": "r²SCAN+U (U = 1 eV on uranium and 3 eV on W)", "starting_structure": "a calculated one from the Alexandria database"}, "values": {"neel_temperature_K": null}, "ground_state": {"method": "r²SCAN+U", "program": "dft", "energy_above_hull_meV_per_atom": 0, "magnetic_order": "antiferromagnetic"}, "notes_on_the_results": {"notes": ["Because of the f moments of U, none of the figures below is given as a value.", "They are fitted to E = −Σ J e·e over pairs of unit vectors, so a positive J favours parallel spins. There are 6 couplings, out to 7.8 Å, which take in those of longer bonds. Of the couplings, 1 is too small to tell from none, and taken as none. The fit misses the energies by 0.00 meV per spin, where those energies span 4.5 meV per spin. The spins are U 1.0 μB, by the orders' net moments. Spin–orbit coupling is left out, and the functional describes the f moments of U badly, so what follows may be far from the truth.", "The chief couplings in meV, each with the first atom's number of such neighbours and how their spins lie: U–U −1.95 (2 at 3.91 Å, opposed), 0.00 (4 at 6.57 Å, parallel), −0.01 (2 at 7.43 Å, parallel), −0.15 (4 at 7.65 Å, opposed), +0.02 (2 at 7.82 Å, parallel).", "All of one atom's couplings add up to: U +4.49 meV. In such a sum each counts as positive where it favours this order. In the model, parallel spins lie 4.5 meV per spin above this order, with the structure held.", "In the model this order is stable against every small turn, so no spiral, canting or other order lies lower.", "In a classical Monte Carlo (UppASD) it orders at 7.8 K, against 17 K in mean field. The Curie–Weiss temperature is −17 K for these classical spins.", "Magnons, by UppASD's linear spin-wave theory without anisotropy: their band is 9.1 meV wide, and long waves travel at 5.4 km/s in the fastest direction and 1.7 in the slowest.", "The remaining notes are on the crystal's structure and ground state.", "The ground state's band edges weren't searched for again with spin–orbit coupling, so its gap with that may be too wide."]}, "run_times": {"this_property": ["r²SCAN+U single point, 12 runs (36 atoms, spin-polarised): from 23 s to 59 s (both of those: 18 k-points) on 16 vCPUs, summing to 8.2 min.", "r²SCAN+U single point, 2 runs (18 atoms, 3×3×3 k-mesh, spin-polarised): 27 to 32 s each on 4 vCPUs (Intel Xeon).", "UppASD, classical Heisenberg Monte Carlo temperature scan with the model's ground state and spin waves (4 spins and 28 couplings per cell, supercells of some thousands of spins): 23 s on 16 vCPUs (AMD EPYC).", "Together these used 2.4 vCPU-hours."]}}